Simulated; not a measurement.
{"formula": "Fe5B3", "space_group": "I4/mcm", "property": "phonon spectrum", "method": {"name": "harmonic phonons by finite displacements in r²SCAN", "program": "The DFT code for the forces and phonopy 4.13 for the interpolation, with our own scripts for the force constants and sums", "known_error": "In our tests on crystals that r²SCAN makes magnetic metals, the highest optical frequency at Γ, without any longitudinal shift, was typically 4% from the measured one and at worst 19% (12 crystals), but it gave a stable ferromagnet (hcp Co) a large imaginary mode in two programs."}, "notes": ["The force constants are from frozen waves at 4 distinct wavevectors, on a superlattice that is at least 10 Å across.", "The electrons are smeared by 0.15 eV, which weakens any anomaly that comes from the Fermi surface.", "The sums over the modes are given whether or not the crystal survives to each temperature, and leave out anharmonicity, thermal expansion, the electrons' part and the spins' part.", "The k-points can move a metal's low modes far: in our tests a denser mesh raised one by half in one metal, and made a large imaginary one real in another.", "An instability that the Fermi surface causes between the calculated wavevectors could be missed, as could a weak one to a uniform strain.", "The Debye temperature is that of a Debye spectrum with the same mean frequency, and can lie far from the usual one, which rests on the sound waves.", "The dispersion's lines are in the reciprocal axes of the conventional cell, and run from Γ up to the wave that doubles the primitive cell. A point with * is interpolated, which is least sure for the lowest branches, and can make a real mode imaginary.", "Wavevectors q are in the reciprocal axes of the conventional cell.", "The remaining notes are on the crystal's structure and ground state.", "r²SCAN puts the magnetic metals Cr, Fe and Co too low in energy beside many of their compounds, so one that has been made can seem unstable, most of all where that element is among its competing phases.", "r²SCAN can give a metal moments that are too large, or that the real one lacks, and can choose the wrong order."], "values": {"has_imaginary_modes": false, "highest_frequency_cm-1": 717, "optical_frequencies_at_gamma_cm-1": [159, 199, 199, 204, 204, 214, 217, 220, 225, 225, 227, 227, 234, 241, 241, 242, 242, 258, 294, 294, 296, 296, 312, 320, 320, 324, 339, 397, 408, 467, 467, 472, 472, 518, 518, 532, 532, 534, 562, 587, 590, 619, 619, 699, 716], "frequencies_at_zone_boundary_cm-1": {"q = (1/2, 0, 1/2)": [125, 125, 150, 150, 183, 183, 207, 207, 209, 209, 217, 217, 223, 223, 231, 231, 237, 237, 247, 247, 283, 283, 289, 289, 304, 304, 312, 312, 328, 328, 400, 400, 470, 470, 472, 472, 512, 512, 530, 530, 549, 549, 598, 598, 607, 607, 715, 715], "q = (1/2, 1/2, 0)": [130, 146, 170, 172, 188, 189, 192, 198, 199, 203, 210, 212, 215, 222, 231, 233, 241, 248, 254, 260, 278, 281, 288, 301, 304, 308, 309, 314, 331, 338, 400, 403, 470, 471, 474, 475, 497, 499, 537, 539, 539, 543, 596, 598, 607, 610, 713, 716], "q = (0, 0, 1)": [131, 131, 150, 170, 170, 185, 201, 201, 207, 213, 213, 214, 229, 233, 239, 239, 240, 240, 269, 275, 278, 286, 286, 289, 291, 292, 304, 304, 326, 326, 399, 415, 470, 470, 477, 477, 516, 516, 532, 534, 534, 562, 587, 589, 620, 620, 708, 716]}, "dispersion_cm-1": {"(ζ, 0, 0)": {"ζ = 0": [0, 0, 0, 159, 199, 199, 204, 204, 214, 217, 220, 225, 225, 227, 227, 234, 241, 241, 242, 242, 258, 294, 294, 296, 296, 312, 320, 320, 324, 339, 397, 408, 467, 467, 472, 472, 518, 518, 533, 533, 533, 562, 587, 590, 619, 619, 699, 716], "ζ = 1/2*": [128, 129, 134, 171, 172, 191, 197, 204, 208, 212, 212, 219, 220, 224, 230, 234, 238, 238, 243, 252, 275, 291, 293, 294, 297, 305, 310, 314, 321, 334, 399, 401, 469, 470, 471, 474, 511, 513, 528, 532, 548, 550, 598, 599, 607, 608, 714, 716], "ζ = 1": [131, 131, 150, 170, 170, 185, 201, 201, 207, 213, 213, 214, 229, 233, 239, 239, 240, 240, 269, 275, 278, 286, 286, 289, 291, 292, 304, 304, 326, 326, 399, 415, 470, 470, 477, 477, 516, 516, 532, 534, 534, 562, 587, 589, 620, 620, 708, 716]}, "(ζ, ζ, 0)": {"ζ = 0": [0, 0, 0, 159, 199, 199, 204, 204, 214, 217, 220, 225, 225, 227, 227, 234, 241, 241, 242, 242, 258, 294, 294, 296, 296, 312, 320, 320, 324, 339, 397, 408, 467, 467, 472, 472, 518, 518, 533, 533, 533, 562, 587, 590, 619, 619, 699, 716], "ζ = 1/4*": [98, 101, 139, 158, 194, 198, 200, 201, 207, 211, 212, 212, 215, 219, 225, 229, 238, 241, 249, 253, 270, 289, 298, 298, 299, 303, 312, 316, 326, 340, 398, 402, 470, 471, 471, 471, 509, 513, 532, 534, 537, 555, 591, 599, 606, 615, 708, 717], "ζ = 1/2": [130, 146, 170, 172, 188, 189, 192, 198, 199, 203, 210, 212, 215, 222, 231, 233, 241, 248, 254, 260, 278, 281, 288, 301, 304, 308, 309, 314, 331, 338, 400, 403, 470, 471, 474, 475, 497, 499, 537, 539, 539, 543, 596, 598, 607, 610, 713, 716]}, "(0, 0, ζ)": {"ζ = 0": [0, 0, 0, 159, 199, 199, 204, 204, 214, 217, 220, 225, 225, 227, 227, 234, 241, 241, 242, 242, 258, 294, 294, 296, 296, 312, 320, 320, 324, 339, 397, 408, 467, 467, 472, 472, 518, 518, 533, 533, 533, 562, 587, 590, 619, 619, 699, 716], "ζ = 1/2*": [79, 79, 116, 154, 192, 192, 202, 202, 210, 219, 219, 225, 226, 232, 234, 234, 234, 235, 255, 256, 266, 287, 287, 302, 302, 303, 314, 321, 322, 322, 398, 412, 469, 469, 474, 474, 517, 517, 532, 533, 533, 562, 587, 590, 619, 619, 703, 716], "ζ = 1": [131, 131, 150, 170, 170, 185, 201, 201, 207, 213, 213, 214, 229, 233, 239, 239, 240, 240, 269, 275, 278, 286, 286, 289, 291, 292, 304, 304, 326, 326, 399, 415, 470, 470, 477, 477, 516, 516, 532, 534, 534, 562, 587, 589, 620, 620, 708, 716]}}, "density_of_states": {"bin_width_cm-1": 40, "percent_of_modes": [0, 0, 1, 5, 8, 21, 7, 15, 4, 2, 2, 8, 4, 8, 4, 4, 0, 4]}, "mean_frequency_cm-1": 350, "mean_frequency_by_element_cm-1": {"Fe": 247, "B": 522}, "debye_temperature_of_the_mean_frequency_K": 671, "widest_gap_cm-1": 79, "branch_groups": [{"branches": 30, "range_cm-1": [0, 341], "kinetic_energy_percent": {"Fe": 96}}, {"branches": 2, "range_cm-1": [397, 415], "kinetic_energy_percent": {"B": 92}}, {"branches": 4, "range_cm-1": [467, 477], "kinetic_energy_percent": {"B": 93}}, {"branches": 2, "range_cm-1": [497, 518], "kinetic_energy_percent": {"B": 93}}, {"branches": 4, "range_cm-1": [527, 562], "kinetic_energy_percent": {"B": 93}}, {"branches": 4, "range_cm-1": [587, 620], "kinetic_energy_percent": {"B": 94}}, {"branches": 2, "range_cm-1": [699, 717], "kinetic_energy_percent": {"B": 98}}], "zero_point_energy_meV_per_atom": 65.1, "vibrational_free_energy_meV_per_atom": {"50 K": 65, "100 K": 64, "200 K": 57, "298 K": 42, "600 K": -39, "1000 K": -203}, "vibrational_entropy_J_per_K_mol_atoms": {"50 K": 0.4, "100 K": 3.1, "200 K": 10.8, "298 K": 17.8, "600 K": 32.9, "1000 K": 45.1}, "isochoric_heat_capacity_J_per_K_mol_atoms": {"50 K": 1.4, "100 K": 7.0, "200 K": 15.4, "298 K": 19.4, "600 K": 23.3, "1000 K": 24.3}, "isochoric_specific_heat_at_298_K_J_per_g_K": 0.499, "mean_on_site_force_constant_N_per_m": {"Fe": 222, "B": 182}, "rms_displacement_along_one_axis_at_298_K_Å": {"Fe": 0.057, "B": 0.068}, "rms_displacement_along_one_axis_at_0_K_Å": {"Fe": 0.037, "B": 0.057}, "rms_displacement_by_axis_at_298_K_Å": {"Fe": {"c": 0.058, "perpendicular to c": 0.056}, "B": {"c": 0.072, "perpendicular to c": 0.066}}}, "structure": {"cell": {"a": 5.377, "c": 9.922}, "sites": [["Fe", "4c", 0, 0, 0], ["Fe", "16l", 0.1705, 0.6705, 0.1466], ["B", "4a", 0, 0, 0.25], ["B", "8h", 0.3819, 0.8819, 0]], "relaxed_in": "r²SCAN", "starting_structure": "a calculated one, made by putting other elements into a structure from the Materials Project or the Crystallography Open Database and relaxing it with the learned potential PET-OMat"}, "ground_state": {"method": "r²SCAN", "program": "dft", "energy_above_hull_meV_per_atom": 12, "magnetic_order": "ferromagnetic"}, "notes_on_the_results": {"notes": ["The zone's boundary is listed only where a wave doubles the cell. The softest mode there has 96% of its kinetic energy on Fe. Fe moves furthest.", "The forces are those of its calculated ferromagnetic order at 0 K."]}, "run_times": {"this_property": ["r²SCAN single point (16 atoms, 256 k-points, spin-polarised): 49 s on 4 vCPUs (Intel Xeon).", "r²SCAN single point, 35 runs (spin-polarised): from 28 s (16 atoms, 256 k-points) to 3.6 min (32 atoms, 128 k-points) on 16 vCPUs, summing to 57 min.", "phonopy, phonon spectrum and thermal properties from given force constants (16 atoms): 2 s on 4 vCPUs (AMD EPYC).", "phonopy, phonon density of states from given force constants (16 atoms): 1 s on 4 vCPUs (AMD EPYC).", "phonopy, phonon dispersion from given force constants (16 atoms): 1 s on 4 vCPUs (AMD EPYC).", "Together these used 15 vCPU-hours."]}}